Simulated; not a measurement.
{"material": "amorphous La₀.₇Ta₀.₃O₁.₅₄N₀.₁₇ on GaN", "family": "amorphous insulators on GaN and silicon carbide", "design": {"channel": "GaN", "host": "La", "guest": "Ta", "share": 0.3, "nitrogen": 0.1}, "what": "band alignment of amorphous La₀.₇Ta₀.₃O₁.₅₄N₀.₁₇ on GaN(0001)", "method": "The line-up is the mean of 10 stacks in r²SCAN, and the insulator's edges are the median of 6 vibrating cells in dielectric-dependent PBE0. All were quenched with the learned potential PET-MAD. The channel's edges are HSE06's, with spin–orbit coupling. The code is our DFT code, but for the channel's lattice and spin–orbit shift and the permittivity, which are VASP's. The interfaces are abrupt, with no interlayer. A stack has a gap if r²SCAN gives it over 0.3 eV at its one k-point. The others are averaged in, and the barriers are unsound if they are the majority. The optical permittivity is from r²SCAN in VASP.", "check_against_measurements": {"summary": "Barriers for holes were compared with 18 photoemission values from three groups, mostly of simple oxides on GaN. A change of insulator within one group's values was 0.63 eV off, against 1.03 eV for predicting no change, but among the metal oxides alone it was hardly better than predicting no change. Barriers for electrons failed the same check (1.6 eV off, no better than no change), and oxynitrides, the interface's own dipole and the other properties are unchecked.", "properties": {"barrier for holes": {"bar": "missed, with an error in a change of 0.63 eV, where 0.5 was allowed and predicting no change gives 1.03", "least_change_taken_as_resolved": "0.65 eV"}}, "failed": {"barrier for electrons": "an error in a change of 1.63 eV, against a bar of 0.50 and 1.60 for predicting no change"}}, "known_limit": "Against 12 measured cases on GaN and SiC, ten of this method's conduction edges were within about 0.8 eV, as often high as low. MgO's was about 3 eV too low, and that of an oxide of Al and Ti 1.5 eV too high. So a change in the barrier for electrons between insulators was no better than predicting none.", "caveats": ["By our own rule, a cell is partly crystallised if its cations' strongest Bragg peak is over half a perfect crystal's. Glassy ones have 0.15 to 0.4 of it, and some lie between.", "The hybrid's gaps of these glasses can miss those of real films by about 2 eV either way. Silica's is 9.9 eV against a measured 8.9 (Afanas'ev and Stesmans, 2000), and MgO's barriers on GaN are 2.3 eV for holes and 0.1 for electrons, against a measured 1.2 and 2.8 (Supardan and colleagues, 2019)."], "against_photoemission": "This very pair wasn't compared. In the check's La₂O₃ on GaN, the barrier for holes is 0.97 eV below one group's measured value. Nitrogen moves the valence edge, and this design may miss by another amount.", "percent_of_stacks_with_a_gap": 100.0, "channel_gap_ev": 3.154, "values": {"electron_barrier_ev": 1.688, "hole_barrier_ev": 0.216, "insulator_gap_ev": 5.058, "density_g_cm3": 6.7, "optical_permittivity": 4.281}, "standard_errors_of_sampling": {"electron_barrier_ev": 0.092, "hole_barrier_ev": 0.094, "insulator_gap_ev": 0.076, "density_g_cm3": 0.071, "optical_permittivity": 0.061}, "partly_crystallised_but_counted_with_the_rest": {"stacks": "0 of 10", "cells_of_the_glass": "1 of 6"}, "definitions": "The barrier for holes is the channel's valence edge less the insulator's, and that for electrons is the insulator's conduction edge less the channel's. By our own rule, the glass's valence edge passes over one filled level for every 20 anions, which in oxides usually puts it 0.2 to 0.7 eV under the highest, and with nitrogen can put it further. Its conduction edge passes over up to as many empty levels that are spread over fewer than ten atoms.", "run_times": ["r²SCAN and HSE06 on the channel's crystal in our DFT code (4 atoms): 11 s on 16 vCPUs (Intel Xeon).", "melt, quench and vibrations of the glass with PET-MAD, 6 runs (92 atoms): 1,870 to 2,048 s each on 4 vCPUs (AMD EPYC).", "r²SCAN relaxation of the glass in our DFT code, 6 runs (92 atoms): 279 to 1,117 s each on 16 vCPUs (AMD EPYC, Intel Xeon).", "levels of the glass in our DFT code, once with HSE06 and twice with dielectric-dependent PBE0, 6 runs (92 atoms): 365 to 892 s each on 16 vCPUs (Intel Xeon).", "melt and quench of the insulator on the channel with PET-MAD, 10 runs (277 atoms): 1,135 to 2,462 s each on 16 vCPUs (AMD EPYC).", "r²SCAN relaxation of the stack in our DFT code, 10 runs (367 atoms): 418 to 1,374 s each on 16 vCPUs (AMD EPYC, Intel Xeon)."]}